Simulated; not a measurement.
{"formula": "GaN", "space_group": "P6_3mc", "property": "point defect", "of": {"defect": "N vacancy"}, "method": {"name": "HSE06 supercell at one k-point, with the atoms relaxed from where r²SCAN left them after a search in PBEsol, and corrected for its size, with r²SCAN's changes of energy in a larger supercell of 140 atoms", "program": "VASP 6.6.1, with our DFT code for the band gap and the permittivities, and pydefect 0.10.1 for the correction", "known_error": "Seven anion vacancies' levels were 0.5 eV from measured ones on average; those tests had no larger supercell and no relaxation in the hybrid."}, "notes": ["Charges from +3 to −1 were calculated, in a supercell of 72 atoms whose images lie 9.5 Å apart. There, at one mean-value k-point, away from Γ, VASP relaxed 13 defect structures with PBEsol, and then, with r²SCAN, the best at each charge that the defect held. A relaxation stops, often at its first step in the second functional, once it is predicted to gain under 4 meV more in the first or 8 meV in the second, and that gain is counted. One that runs out of steps may have up to 50 meV left. The size correction (after Kumagai and Oba) uses a static permittivity of 9.6 to 10.6 by axis.", "The remaining notes are on the crystal's structure and ground state.", "The gap in r²SCAN is typically 20 to 30% too narrow, by our tests."], "caution": "Some of these results are doubtful; see the notes after them.", "structure": {"cell": {"a": 3.183, "c": 5.183}, "sites": [["Ga", "2b", "1/3", "2/3", 0], ["N", "2b", "1/3", "2/3", 0.3768]], "relaxed_in": "r²SCAN", "starting_structure": "a calculated one from the Materials Project"}, "values": {"host_band_gap_eV": 3.2, "stable_charges": [3, 1, 0], "further_charges_may_be_stable": true, "transition_levels": [{"charges": "+3/+1", "above_valence_band_eV": 0.49, "below_conduction_band_eV": 2.7}, {"charges": "+1/0", "above_valence_band_eV": 3.1, "below_conduction_band_eV": 0.09}]}, "ground_state": {"method": "r²SCAN", "program": "our DFT code", "energy_above_hull_meV_per_atom": 0, "magnetic_order": "none"}, "notes_on_the_results": {"notes": ["VASP then relaxed the perfect cell and five of the defect's structures in HSE06, on the same lattice. The perfect cell's atoms hardly moved. The valence-band top is the perfect cell's highest level, moved by r²SCAN's step from its k-point to the true top, and the gap of 3.2 eV is HSE06's by our DFT code.", "With r²SCAN, VASP also relaxed the states that are stable or nearly so in a larger supercell, of 140 atoms whose images lie 12.2 Å apart, and corrected them likewise. That changed their energies by −0.22 eV at +3, +0.03 eV at +2, +0.15 eV at +1, +0.12 eV at 0 and +0.01 eV at −1. HSE06 wasn't run in that cell, and its energies at those charges are given the same changes.", "As the Fermi level rises through the gap, the defect's charge goes from +3 to +1, then 0. (+3/+1) lies 0.49 eV above the valence-band top and 2.70 eV below the conduction-band bottom. It takes more than one electron at once, but there the charge +2 lies 0.05 eV higher, so near that a negative U isn't shown. (+1/0) lies 3.10 eV above the valence-band top and 0.09 eV below the conduction-band bottom. No negative state was found to be stable in the gap (though the crossing (0/−1) lies only 0.01 eV inside the conduction band).", "Counting from the valence-band top, the study from r²SCAN's energies, in the same gap, has (+3/+1) at 0.38 eV; (+1/0) at 2.90 eV; (0/−1) at 3.10 eV.", "At a charge of +3, its 4 nearest Ga (at first 1.95 Å away) move about 0.4 Å outwards. At a charge of +1, its 4 nearest Ga (at first 1.95 Å away) move about 0.05 Å outwards. At a charge of 0, with one unpaired electron and 45% of the atoms' spin on three Ga, its 4 nearest Ga (at first 1.95 Å away) move about 0.05 Å inwards.", "The defect's own relaxation in HSE06 gained 0.01 eV at +3, 0.01 eV at +2, 0.01 eV at +1, 0.01 eV at 0 and 0.01 eV at −1.", "The following capture's numbers are only for information, and aren't settled, since one of its two states isn't counted as stable. At a charge of +3 the defect can capture an electron from the conduction-band bottom, which frees 2.65 eV. The atoms then move, by 3.3 amu^½ Å in mass-weighted distance, and give 0.85 eV to phonons, so the emission peaks at 1.81 eV. Of that relaxation, 0.13 eV is the correction for the cell's size, mostly for the ions' polarisation beyond it. The motion and its forces are only those within the cell. By the forces that set off that motion, the phonons' mean energy is 42 meV, and so the Huang–Rhys factor is 20. That makes the band 0.45 eV wide at half its height in the cold, and 0.54 eV at 300 K. The two states' parabolas cross 0.96 eV up, which is the classical barrier to capture without light. Any error in HSE06's gap passes into these energies. This capture is at the level (+3/+2), 0.54 eV above the valence-band top and 2.65 eV below the conduction-band bottom. That isn't among the levels above, since the state at a charge of +2 misses being stable by 0.05 eV where it comes nearest. In that state, with one unpaired electron and 53% of the atoms' spin on four Ga and two N, its 4 nearest Ga (at first 1.95 Å away) move about 0.2 Å outwards.", "HSE06 often makes so wide a gap too narrow, by a few tenths of an eV or, in the widest, by over 2 eV, so levels may lie further from one edge or both than is given, and one just inside the true gap may be missed."]}, "run_times": {"this_property": ["Our DFT code, r²SCAN single point (4 atoms, 245 k-points): 5 s on 4 vCPUs (AMD EPYC).", "Our DFT code, HSE06 single point (4 atoms, 245 k-points): 9 s on 16 vCPUs (AMD EPYC).", "Our DFT code, r²SCAN single point with band energies (4 atoms, 486 k-points, bands at 4 k-points): 3 s on 4 vCPUs (AMD EPYC).", "Our DFT code, r²SCAN DFPT Γ-point phonons, permittivity and Born charges with their ground state (4 atoms, 486 k-points, 486-point k-mesh for the density and further k-points of its own for the field's response): 17 s on 4 vCPUs (AMD EPYC).", "pydefect, finite-size charge corrections, 24 runs: 2 to 3 s each on 4 vCPUs (AMD EPYC), summing to 55 s.", "Its runs, timed or not, include those on the perfect crystal, and the semilocal search for the defect's structures."]}}